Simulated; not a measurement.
{"formula": "Cu2ZnGeSe4", "space_group": "I-42m", "property": "a calculation that gave no result", "of": "the paramagnet's gap, local moments and mass enhancement, from its d electrons' repulsion", "method": {"name": "DFT+DMFT, starting from the crystal as relaxed in r²SCAN", "program": "Quantum ESPRESSO 7.5", "settings": {"double_counting": "fixed", "bands": "pbesol", "kelvin": 600, "anion_u": true}, "in_general": "Dynamical mean-field theory solves open d shells' density–density repulsion by quantum Monte Carlo, without magnetic order, spin–orbit coupling or correlations between atoms. It starts from DFT, with a fixed U lowering anions' p levels. U is from linear response (±0.5 eV), and J 70% of the atom's. Gaps are mostly within 1 eV of measurement (Fe₂O₃'s is nearly doubled), γ within about threefold. Some Mott insulators stay metallic. This calculation starts from PBEsol's bands. In our tests its gaps on r²SCAN's and PBEsol's bands differed by up to about 0.8 eV, either way. On r²SCAN's its γ was lower in 9 of 10 metals, typically by 15%, and so further below measurement in 8. On r²SCAN's bands over a third of the high-spin oxides of Mn, Fe and Co didn't settle, and so got no values. On PBEsol's, the fluoride MnF₂'s gap is 2 to 4 eV too narrow. Quantum ESPRESSO gives the bands and U. TRIQS gives the orbitals and lattice sums, and w2dynamics the Monte Carlo, which TRIQS repeats. Our own scripts run the loop, fit the self-energy, and derive gaps, masses and γ."}, "notes": ["Its times may leave out other runs that it had begun."], "structure": {"cell": {"a": 5.58, "c": 11.187}, "sites": [["Cu", "4d", 0, 0.5, 0.25], ["Zn", "2a", 0, 0, 0], ["Ge", "2b", 0, 0, 0.5], ["Se", "8i", 0.2451, 0.2451, 0.3709]], "relaxed_in": "r²SCAN", "starting_structure": "a calculated one from the Materials Project"}, "notes_on_the_results": {"notes": ["In PBEsol without spin, the d shell of Cu has under 0.15 states in the nearest 1.5 eV of the filled bands or of the empty ones. That is this method's cut-off, so it finds no open shell to correlate."]}, "run_times": {"this_calculation": ["Quantum ESPRESSO, PBEsol ground state with its orbital projections (8 atoms): 21 s on 16 vCPUs (AMD EPYC)."]}}